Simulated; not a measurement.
{"formula": "Ce5Ga3", "space_group": "I4/mcm", "property": "a calculation that gave no result", "of": {"calculation": "small strains"}, "method": {"name": "small strains, for the crystal as relaxed in r²SCAN", "program": "The DFT code for the ground state"}, "notes": ["The remaining notes are on the crystal's structure and ground state.", "A real form can lie above another if it is made at high pressure or temperature. DFT can also misrank two forms, as r²SCAN puts rutile above anatase, and hcp Co above bcc.", "r²SCAN leaves the 4f electron of trivalent Ce at the Fermi level, which can make an insulator a metal. A partly filled 4f shell has several states in r²SCAN, and a calculation can end in one that is up to 0.1 eV per atom above the lowest.", "r²SCAN can give a metal moments that are too large, or that the real one lacks, and can choose the wrong order."], "caution": "The crystal's structure or ground state is in some doubt; see the notes after the results.", "structure": {"cell": {"a": 12.078, "c": 5.796}, "sites": [["Ce", "4b", 0, 0.5, 0.25], ["Ce", "16k", 0.09, 0.2203, 0], ["Ga", "4a", 0, 0, 0.25], ["Ga", "8h", 0.1582, 0.6582, 0]], "relaxed_in": "r²SCAN", "starting_structure": "a measured one from the Crystallography Open Database"}, "ground_state": {"method": "r²SCAN", "program": "dft", "energy_above_hull_meV_per_atom": 40, "magnetic_order": "ferromagnetic", "kind_of_order_is_decided_in_this_method": false}, "notes_on_the_results": {"notes": ["A strained cell's electrons did not reach self-consistency.", "The remaining notes are on the crystal's structure and ground state.", "Another structure of this formula, one built by analogy with a form of Sm₅Ga₃, in space group I4/mcm too but with its atoms arranged differently, lies 19 meV per atom below the crystal.", "The magnetic order is undecided, since the lowest states are too close to rank with confidence.", "The magnetic order is in doubt, since the runs that ranked the orders may have filled the orbitals differently."]}, "run_times": {"this_calculation": ["r²SCAN relaxation in a fixed cell for the elastic constants, with its SCF unconverged, 4 runs (16 atoms, 10×10×10 k-mesh, spin-polarised): 10 to 42 min each on 32 vCPUs, summing to 1.7 h."]}}